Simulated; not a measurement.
{"formula": "Na2Mg2NiH6", "space_group": "Pnma", "property": "orbital make-up of the electronic states", "method": {"name": "r²SCAN, with Löwdin's projections of the states", "program": "our DFT code", "known_error": "In our tests on 61 crystals, our DFT code and VASP agreed within 0.05 eV on a centre and 1 point on a share nine times in ten, but another choice of orbitals often changes a share by 10 to 60% of itself, and typically moves a centre by 0.1 eV, or by 0.3 for an early metal's d and 0.7 for a metal's p."}, "notes": ["Our DFT code projects the states on free atoms' orbitals, made orthogonal by Löwdin's method, and our own script averages over energy, so counts and shares are approximate.", "A shell's centre is the mean energy of the middle 80% of its filled states, over all its element's atoms, and its marks are the means around their 10% and 90% points. Its count includes its share of the bonds, so a formally empty shell has one too.", "Energies are from the valence-band top, and states are counted down to −12 eV. A shell may have gaps between its marks, so its centre is a mean and needn't be a level. Weight in a distant band can pull a mark far out, and the centre too.", "The shares of the highest filled and the lowest empty state are means over any states that are degenerate with them. Those within 0.3 eV can differ, since a flatter band nearby can outweigh that state.", "The remaining notes are on the crystal's structure and ground state.", "The gap in r²SCAN is typically 20 to 30% too narrow, by our tests."], "caution": "Some of these results are doubtful; see the notes after them.", "values": {"filled_shells": {"Ni 3d": {"electrons_per_atom": 9.1, "centre_eV": -1.47, "lower_mark_eV": -3.9, "upper_mark_eV": -0.6}, "H 1s": {"electrons_per_atom": 1.5, "centre_eV": -4.58, "lower_mark_eV": -6.7, "upper_mark_eV": -2.0}}, "shares_within_0.3_eV_of_the_valence_band_top_percent": {"Ni 3d": 63, "H 1s": 24, "the rest": 13}, "shares_within_0.3_eV_of_the_conduction_band_bottom_percent": {"Ni 3d": 6, "H 1s": 5, "the rest": 89}, "shares_of_the_highest_filled_state_percent": {"Ni 3d": 61, "H 1s": 26, "the rest": 13}, "shares_of_the_lowest_empty_state_percent": {"Ni 3d": 4, "H 1s": 3, "the rest": 93}}, "structure": {"cell": {"a": 11.311, "b": 8.36, "c": 5.345}, "sites": [["Na", "4c", 0.1063, 0.25, 0.0447], ["Na", "4c", 0.3287, 0.25, 0.5648], ["Mg", "8d", 0.1272, 0.5077, 0.5635], ["Ni", "4c", 0.4998, 0.25, 0.9443], ["H", "4c", 0.132, 0.25, 0.4731], ["H", "4c", 0.4088, 0.25, 0.1653], ["H", "8d", 0.0217, 0.6035, 0.2664], ["H", "8d", 0.2234, 0.4843, 0.8711]], "relaxed_in": "r²SCAN", "starting_structure": "a measured one from the Crystallography Open Database"}, "ground_state": {"method": "r²SCAN", "program": "our DFT code", "energy_above_hull_meV_per_atom": 0, "magnetic_order": "none"}, "notes_on_the_results": {"notes": ["The rest of the states lies in shells that aren't named, such as most elements' outer s, or in no orbital, as between the atoms. At the conduction-band bottom it is so large that the named shells are a poor description. Most metals' empty p shells aren't projected on, so their neighbours' counts and shares take in part of that weight."]}, "run_times": {"this_property": ["Our DFT code, r²SCAN single point with density of states (44 atoms, 45 k-points, 385-point k-mesh for the density of states): 49 s on 16 vCPUs (AMD EPYC)."]}}